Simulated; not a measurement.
{"formula": "V6MoFe5", "space_group": "Immm", "property": "relaxed structure and formation energy", "method": {"name": "r²SCAN", "program": "dft", "known_error": "On magnetic metals in our tests, it missed measured formation enthalpies by 0.08 eV per atom and volumes by 2% on average. Its competing phases and elements may have used any of our builds. Put on one zero, their energies agreed within 0.13 meV per atom in nine of ten, but about one magnetic run in fifty ended in another state."}, "notes": ["A learned potential took the relaxation's first steps, and DFT finished it. No distortion of lower symmetry was looked for, except any that an order of spins or orbitals brings, so the crystal may be unstable against one.", "The hull is built from a list of measured and predicted phases of these elements, in the same method. Most of those were relaxed by a learned potential and then loosely by DFT, which in a few left the potential's cell as it was.", "In our tests the cohesive energies of 22 transition metals missed by 0.4 eV per atom on average, and a compound carries its elements' errors in proportion.", "The states at the Fermi level are averaged over about 0.1 eV.", "A label such as V1 counts that element's sites, in the structure's order.", "The formation energy is relative to bcc V, bcc Mo and ferromagnetic bcc Fe.", "Our list of phases has no other structure of this formula, so none was compared.", "r²SCAN puts the magnetic metals Cr, Fe and Co too low in energy beside many of their compounds, so one that has been made can seem unstable, most of all where that element is among its competing phases. In our tests, the formation energies of CoSb, Co₂P, Zr₂Co, HfCo₂, FeGe, FeSi and Cr₃Si lay about 0.1 to 0.2 eV per atom above measured ones, but those of Pt's alloys with Cr or Fe (CrPt₃, FePt, FePt₃ and Fe₃Pt) lay about as far below.", "r²SCAN can give a metal moments that are too large, or that the real one lacks, and can choose the wrong order."], "structure": {"cell": {"a": 4.188, "b": 5.914, "c": 12.567}, "sites": [["V", "4g", 0, 0.2543, 0], ["V", "8l", 0, 0.2479, 0.3315], ["Mo", "2b", 0, 0.5, 0.5], ["Fe", "2c", 0.5, 0.5, 0], ["Fe", "4i", 0, 0, 0.1683], ["Fe", "4j", 0.5, 0, 0.3326]], "relaxed_in": "r²SCAN", "before_relaxation": {"source": "a calculated one from the Alexandria database", "space_group": "Immm", "cell": {"a": 4.124, "b": 5.838, "c": 12.322}, "sites": [["V", "4g", 0, 0.2562, 0], ["V", "8l", 0, 0.2465, 0.3311], ["Mo", "2b", 0, 0.5, 0.5], ["Fe", "2c", 0.5, 0.5, 0], ["Fe", "4i", 0, 0, 0.1701], ["Fe", "4j", 0.5, 0, 0.3321]]}}, "values": {"formation_energy_eV_per_atom": -0.059, "energy_above_hull_meV_per_atom": 56, "cohesive_energy_eV_per_atom": 4.81, "band_gap_eV": 0.0, "states_at_fermi_level_per_eV_per_atom": 0.77, "unenhanced_sommerfeld_coefficient_mJ_per_K2_per_mol_of_atoms": 1.81, "density_g_per_cm3": 7.26, "volume_Å3_per_atom": 12.97, "magnetic_order": "ferrimagnetic", "kind_of_order_is_decided_in_this_method": true, "net_moment_μB_per_formula_unit": 3.56, "dimensions_of_bonding": 3, "is_polar": false, "nearest_neighbours_Å": {"V–Fe": 2.52, "V–Mo": 2.58}, "neighbours": {"V1": "6 Fe (2 at 2.55, 2 at 2.56 and 2 at 2.60 Å), 2 Mo at 2.58 Å and 6 V (1 at 2.91, 4 at 2.98 and 1 at 3.01 Å)", "V2": "7 Fe at 2.52 to 2.58 Å, 1 Mo at 2.59 Å and 6 V (3 at 2.93 and 3 at 2.98 Å)", "Mo": "8 V (4 at 2.58 and 4 at 2.59 Å) and 6 Fe (2 at 2.96 and 4 at 2.98 Å)", "Fe1": "8 V (4 at 2.55 and 4 at 2.58 Å), 2 Mo at 2.96 Å and 4 Fe at 2.97 Å", "Fe2": "8 V (2 at 2.52, 4 at 2.57 and 2 at 2.60 Å), 4 Fe (2 at 2.94 and 2 at 2.96 Å) and 2 Mo at 2.98 Å", "Fe3": "8 V (2 at 2.54 and 6 at 2.56 Å) and 6 Fe (2 at 2.94, 2 at 2.96 and 2 at 2.97 Å)"}, "lowest_mixture_of_other_formulas": [{"formula": "VFe2", "space_group": "I4/mmm", "share_of_atoms": 0.525, "formation_energy_eV_per_atom": -0.127, "structure_is_by_analogy": true}, {"formula": "V3Fe", "space_group": "P4/mmm", "share_of_atoms": 0.267, "formation_energy_eV_per_atom": -0.085, "structure_is_by_analogy": true}, {"formula": "V3Mo2", "space_group": "R-3m", "share_of_atoms": 0.208, "formation_energy_eV_per_atom": -0.121, "structure_is_by_analogy": true}], "energy_above_that_mixture_meV_per_atom": 56}, "run_times": {"relaxation_and_ground_state": ["The learned potential PET-OMat, first guess at the structure, which DFT may not use (12 atoms): 10 s on 4 vCPUs (AMD EPYC).", "r²SCAN single point (12 atoms, 64 k-points, spin-polarised): 39 s on 4 vCPUs (AMD EPYC).", "r²SCAN relaxation, 2 runs (12 atoms, 243 k-points, spin-polarised): 17 s (7 steps) and 38 s (8 steps) on 16 vCPUs (AMD EPYC).", "r²SCAN single point (12 atoms, 320 k-points, light settings): 16 s on 4 vCPUs (AMD EPYC).", "r²SCAN single point, 80 runs (spin-polarised): from 8 s to 1.7 min (both of those: 12 atoms, 320 k-points, light settings) on 16 vCPUs (AMD EPYC), summing to 32 min.", "r²SCAN single point with band energies (12 atoms, 560 k-points, bands at 235 k-points, spin-polarised): 35 s on 16 vCPUs (AMD EPYC).", "Together these used 9.0 vCPU-hours."]}}